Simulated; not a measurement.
{"formula": "ZnCrTi(PO4)3", "space_group": "R3c", "property": "band gap", "method": {"name": "HSE06, without phonons or spin–orbit coupling", "program": "dft", "known_error": "In our tests on 44 magnetic insulators of 3d metals, HSE06 missed the measured gap, mostly an edge of absorption, by 0.7 eV on average, and was usually too wide."}, "notes": ["The least direct gap is taken within one spin.", "Excitations within a partly filled d shell can absorb light far below this gap.", "Coordinates of k are in the reciprocal axes of the conventional cell.", "The remaining notes are on the crystal's structure and ground state.", "r²SCAN+U can choose the wrong magnetic order, or give one to a crystal that really has none."], "caution": "The crystal's structure or ground state is in some doubt; see the notes after the results.", "structure": {"cell": {"a": 8.516, "c": 20.511}, "sites": [["Zn", "6a", 0, 0, 0.0003], ["Cr", "6a", 0, 0, 0.1399], ["Ti", "6a", 0, 0, 0.3549], ["P", "18b", 0.0003, 0.2936, 0.2476], ["O", "18b", 0.0051, 0.1925, 0.3093], ["O", "18b", 0.0209, 0.1835, 0.9232], ["O", "18b", 0.1412, 0.4685, 0.8537], ["O", "18b", 0.1668, 0.4852, 0.2417]], "relaxed_in": "r²SCAN+U (U = 1 eV on Cr and 1.4 eV on Ti)", "starting_structure": "a calculated one from the Materials Project"}, "values": {"band_gap_eV": 3.8, "gap_type": "between opposite spins", "valence_top_at": "zone-boundary point k = (0, 0.5, 1)", "conduction_bottom_at": "Γ", "least_direct_gap_eV": 3.83, "least_direct_gap_at": "zone-boundary point k = (0, 0.5, 1)", "sizes_of_the_largest_moments_within_atomic_spheres_μB": {"Cr": 2.41}}, "ground_state": {"method": "r²SCAN+U", "program": "dft", "energy_above_hull_meV_per_atom": 8, "band_gap_eV": 2.47, "magnetic_order": "ferromagnetic", "kind_of_order_is_decided_in_this_method": false}, "notes_on_the_results": {"notes": ["The valence top is in the majority spin, and the conduction bottom in the other.", "The remaining notes are on the crystal's structure and ground state.", "The magnetic order is undecided, since the lowest states are too close to rank with confidence.", "The gap depends on the order: in r²SCAN+U and on the same k-points, another state, with opposed spins and no net moment, has a gap that is 0.08 eV wider."]}, "run_times": {"this_property": ["HSE06 single point with band energies (36 atoms, 16 k-points, bands at 2 k-points, spin-polarised): 96 s on 16 vCPUs (AMD EPYC)."]}}